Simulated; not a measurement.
{"title": "On α-PdCl₂(110), one Pd atom takes 1 N₂H₄", "sort": "ligand addition", "process": "A model of a step in thermal atomic layer etching. Materials and reagents are varied systematically, so this pair needn't be a known or workable etch.", "surface": "α-PdCl₂(110). The reacting atom is one of the top Pd atoms, chosen for its low coordination. It starts with 4 Cl as neighbours, of which no Cl is terminal.", "notation": "Each energy is that of its equation's right side less the left, so it's negative where energy is released. What isn't in square brackets is a gas.", "series": [{"series": "On chlorides, heavier halides and chlorinated surfaces, a metal atom takes 1 N₂H₄", "what_changes": "the surface", "here": "α-PdCl₂(110)"}, {"series": "On α-PdCl₂(110), one Pd atom takes 1 of a neutral base", "what_changes": "the ligand", "here": "N₂H₄"}, {"series": "On α-PdCl₂(110), one Pd atom takes one N₂H₄ after another", "what_changes": "their number", "here": 1}], "method": {"slab": "The slab was cut from the crystal, at r²SCAN+rVV10's lattice, as a stoichiometric and nonpolar one whose ending the learned potential PET-MAD chose. Both its sides were relaxed in r²SCAN+rVV10 before its lowest atoms were held. For this record DFT relaxed all but the 20 held atoms of the slab's 72 (Pd₂₄Cl₄₈), in a periodic cell of 13.30 by 13.30 Å at 61° (1.55 nm²) that is 30 Å high.", "dft": "Plane-wave PAW DFT in our DFT code, with a cutoff of 570 eV (around which the plane waves fade out), a 2×2 mesh of k-points shifted from Γ by 0.5 and 0.5 of a step, Gaussian smearing of 0.02 eV and a dipole correction. Each gas is one molecule in a box, at the same cutoff. Structures were converged on r²SCAN+rVV10's own forces, to 0.03 eV/Å unless a doubt says otherwise, by our optimiser, in which a learned potential only chooses the next point. Each energy is then a single point with a search for lower electronic states, magnetic ones included. The values in HSE06-D3(BJ), rev-vdW-DF2 and RPBE are such single points on r²SCAN+rVV10's structures, and not those methods' own minima or saddles. RPBE has no dispersion term, so can put a state that dispersion binds, as it does a large adsorbed molecule, far too high.", "search": "Each changed surface was searched with the potential PET-MAD-S 1.6, learned from r²SCAN without spin, with D3(BJ) added, in 144 to 624 relaxations from random starts, short hot dynamics, ligands placed anew and hops of anions. Only forms in which every ligand is whole and bonded to the reacting atom, and no other metal atom has moved by over 1.6 Å, were counted. Those counts include a deeper search, from new starts and with more moves of anions, for the surface without its Pd atom and 2 Cl. The vacancy was also searched without the limit on moves. More starts were then made from these states' forms and their relatives' (with other ligands, or more or fewer, on this slab or a like one), and most were first relaxed and ranked with a second learned potential. Such a start led DFT to the given form of [the surface with 1 N₂H₄ on its Pd atom]. This record's counts and times leave out that ranking, and the starts that weren't kept. Molecules' shapes and spins were searched with the learned potential OrbMol-v2. DFT relaxed the lowest one or few of each, and its own lowest is given. A lower form may exist.", "crystal": "The bulk crystal is PdCl₂ in the space group Pnnm, relaxed in r²SCAN+rVV10, with a 6×2×6 mesh of k-points."}, "known_errors": ["This sort of step hasn't been checked against measurements on surfaces.", "A search with twice the effort and another seed led DFT to a form of one of the changed surfaces over 0.1 eV lower in 11 of 46 repeated cases (by up to 1.33 eV). Those repeats were made without any deeper search. On halides, slabs with 1.5 to 2.1 times the atoms changed 12 cases' energies by 0.076 eV on average (2.1% of their mean size), and by at most 0.22. VASP, on the same structures and where it found the same total moments, changed 26 cases' energies by 0.035 eV on average (1.3% of their mean size), and by at most 0.18. A finer k-mesh changed 24 cases' energies by 0.007 eV on average (0.2% of their mean size), and by at most 0.08.", "With two or more ligands on the atom, one search alone can miss a far lower form. ", "Molecules and crystals passed our check of the changes between like cases, against measured or tabulated enthalpies, which include the vibrations that these energies lack. r²SCAN+rVV10's mean errors, with their shares of the enthalpies' mean size, were 0.17 eV (5%) for 19 sublimations of halides, 0.10 eV (9%) for 13 gaseous dimers and adducts, 0.31 eV (33%) for 9 gas reactions that each exchange two to four F for Cl (half of it from InF₃ alone) and 0.33 eV (35%) for 4 reactions that form gaseous acetylacetonates. In the first two groups its values mostly lie above the enthalpies. On r²SCAN+rVV10's structures the four shares were 4, 8, 50 and 52% in HSE06-D3(BJ); 11, 10, 39 and 46% in rev-vdW-DF2; 43, 42, 41 and 53% in RPBE; 4, 5, 35 and 24% in ωB97M-V.", "Energies are electronic ones, extrapolated to no smearing, with no zero-point, thermal or entropy terms and no spin–orbit coupling. They hold for this slab and coverage, and the slab's size wasn't varied for this case.", "These are differences between minima. No barrier was calculated, nor any decomposition of the ligands, and each gas is the one written molecule, though some would condense or form larger ones."], "values": [{"quantity": "energy to take up the last ligand", "definition": "[the starting surface] + N₂H₄ → [the surface with 1 N₂H₄ on its Pd atom]", "eV": {"r²SCAN+rVV10": -0.91, "HSE06-D3(BJ)": -0.69, "rev-vdW-DF2": -0.88}}, {"quantity": "energy for the atom to leave with its ligands", "definition": "[the surface with 1 N₂H₄ on its Pd atom] → [the surface without its Pd atom and 2 Cl] + PdCl₂(N₂H₄)", "eV": {"r²SCAN+rVV10": 4.1, "HSE06-D3(BJ)": 4.28, "rev-vdW-DF2": 3.56}}, {"quantity": "energy for the atom to leave as its plain halide", "definition": "[the starting surface] → [the surface without its Pd atom and 2 Cl] + PdCl₂", "eV": {"r²SCAN+rVV10": 5.25, "HSE06-D3(BJ)": 5.58, "rev-vdW-DF2": 4.62, "RPBE": 2.37}, "agreement": "The 3 methods with dispersion agree on the sign, and span 0.96 eV, or 18% of r²SCAN+rVV10's value. RPBE, without dispersion, has the same sign as r²SCAN+rVV10."}, {"quantity": "energy of the whole removal from this site", "definition": "[the starting surface] + N₂H₄ → [the surface without its Pd atom and 2 Cl] + PdCl₂(N₂H₄)", "eV": {"r²SCAN+rVV10": 3.19, "HSE06-D3(BJ)": 3.58, "rev-vdW-DF2": 2.67, "RPBE": 0.81}, "agreement": "The 3 methods with dispersion agree on the sign, and span 0.91 eV, or 29% of r²SCAN+rVV10's value. RPBE, without dispersion, has the same sign as r²SCAN+rVV10."}, {"quantity": "energy of the vacancy's healing", "definition": "[the surface without its Pd atom and 2 Cl] → [the surface without its Pd atom and 2 Cl, with its other metal atoms free to change sites]", "eV": {"r²SCAN+rVV10": -1.26, "rev-vdW-DF2": -1.23, "RPBE": -1.37}}, {"quantity": "energy of the whole removal from the bulk crystal", "definition": "[one Pd atom's share of the bulk crystal] + N₂H₄ → PdCl₂(N₂H₄)", "eV": {"r²SCAN+rVV10": 0.89, "HSE06-D3(BJ)": 1.04, "rev-vdW-DF2": 0.74, "RPBE": -0.08}, "agreement": "The 3 methods with dispersion agree on the sign, and span 0.30 eV, or 34% of r²SCAN+rVV10's value. RPBE, without dispersion, has the opposite sign to r²SCAN+rVV10."}], "notes": ["For PdCl₂, a form whose total moment is 2 μB smaller lies only 0.21 eV higher in r²SCAN+rVV10. The other methods didn't calculate it.", "The energies of leaving and removal are to the vacancy at the atom's own site. Adding the energy of healing gives them once its neighbours have moved."], "states": {"about": "All of these are r²SCAN+rVV10's, unless a key names another method. An atom's number is its place in the cell, and a bonded neighbour is any atom within about 1.3 times the sum of the covalent radii. Atoms' moments are Hirshfeld's. A slab's gap and edges are those of the whole thin slab at its k-points, surface states and underside included, so they aren't the material's own. Those points omit Γ, so they can overstate even the slab's gap, and serve only to compare states. Where a molecule has no bound empty level, its LUMO is a state of its box. The dipole is the whole cell's, and is positive where its positive end is on top. Numbers differ from state to state. Positions are those of the reacting atom, its ligands and their bonded neighbours, or of the atoms around a vacancy, with the vacuum along +z.", "each": [{"state": "the starting surface", "formula": "Pd₂₄Cl₄₈", "bonded_neighbours_Å": {"Pd15": "Cl58 2.31, Cl59 2.31, Cl60 2.31, Cl69 2.31"}, "bonds_that_tie_it_to_the_surface_Å": {"Pd15": [2.31, 2.31, 2.31, 2.31]}, "bader_charges_e": {"Pd15": 0.69}, "gap_eV": {"HSE06-D3(BJ)": 2.55}, "band_edges_from_the_vacuum_eV": {"r²SCAN+rVV10": {"highest_filled": -6.67, "lowest_empty": -5.5}, "HSE06-D3(BJ)": {"highest_filled": -7.51, "lowest_empty": -4.96}}, "dipole_e_Å": 0.0, "positions_Å": "Pd15 13.48 4.01 14.07; Cl58 12.97 1.76 14.23; Cl59 11.26 4.66 14.22; Cl60 13.98 6.27 14.00; Cl69 15.70 3.36 14.00"}, {"state": "the surface with 1 N₂H₄ on its Pd atom", "formula": "Pd₂₄N₂H₄Cl₄₈", "other_starts_relaxed_by_dft_lie_higher_by_eV": [0.19, 0.23], "bonded_neighbours_Å": {"Pd15": "N73 2.06, Cl59 2.28, Cl69 2.31, Cl60 2.35"}, "bonds_that_tie_it_to_the_surface_Å": {"Pd15": [2.31, 2.35]}, "ligands'_bonds_to_metal_atoms_Å": ["N₂H₄: N73–Pd15 2.06, N74–Pd17 2.05"], "rise_from_its_starting_place_Å": 1.14, "bader_charges_e": {"Pd15": 0.72, "N73": -0.68, "sum over the ligands": 0.42}, "gap_eV": {"r²SCAN+rVV10": 0.64, "HSE06-D3(BJ)": 1.8}, "band_edges_from_the_vacuum_eV": {"r²SCAN+rVV10": {"highest_filled": -6.26, "lowest_empty": -5.62}, "HSE06-D3(BJ)": {"highest_filled": -6.93, "lowest_empty": -5.13}}, "dipole_e_Å": -0.06, "positions_Å": "Pd15 13.77 4.23 15.21; Pd17 11.66 6.92 14.01; Cl59 13.72 2.77 16.95; Cl60 13.83 6.16 13.86; Cl69 15.80 3.46 14.42; N73 11.75 4.48 15.52; N74 11.11 4.97 14.31; H75 11.42 3.53 15.73; H76 11.49 5.09 16.29; H77 11.45 4.38 13.55; H78 10.09 4.86 14.38"}, {"state": "N₂H₄", "formula": "N₂H₄", "other_starts_relaxed_by_dft_lie_higher_by_eV": [0.12], "bader_charges_e": {"N1": -0.69}}, {"state": "the surface without its Pd atom and 2 Cl", "formula": "Pd₂₃Cl₄₆", "other_starts_relaxed_by_dft_lie_higher_by_eV": [0.06, 0.14, 0.23, 0.41], "bonded_neighbours_Å": {"Cl57": "Pd16 2.24", "Cl66": "Pd21 2.24", "Pd16": "Cl57 2.24, Cl60 2.31, Cl59 2.38, Cl41 2.42", "Pd21": "Cl66 2.24, Cl65 2.31, Cl62 2.38, Cl40 2.42"}, "gap_eV": {"r²SCAN+rVV10": 0.56, "HSE06-D3(BJ)": 1.68}, "dipole_e_Å": -0.51, "positions_Å": "Pd16 12.09 7.14 13.87; Pd21 15.55 1.28 13.87; Cl57 14.22 6.67 14.40; Cl66 16.16 3.37 14.40"}, {"state": "PdCl₂(N₂H₄)", "formula": "PdN₂H₄Cl₂", "other_starts_relaxed_by_dft_lie_higher_by_eV": [0.0], "bonded_neighbours_Å": {"Pd1": "N4 1.96, Cl2 2.27, Cl3 2.28"}, "bader_charges_e": {"Pd1": 0.65, "Cl2": -0.55, "Cl3": -0.57, "N4": -0.62}, "homo_lumo_gap_eV": {"r²SCAN+rVV10": 1.49, "HSE06-D3(BJ)": 2.81}, "positions_Å": "Pd1 8.92 7.65 8.33; Cl2 9.52 9.22 9.84; Cl3 8.27 6.10 6.79; N4 7.17 8.52 8.15; N5 6.88 9.17 6.92; H6 7.11 9.19 8.91; H7 6.47 7.79 8.28; H8 7.05 8.48 6.19; H9 7.58 9.91 6.81"}, {"state": "PdCl₂", "formula": "PdCl₂", "other_starts_relaxed_by_dft_lie_higher_by_eV": [0.21], "bonded_neighbours_Å": {"Pd1": "Cl2 2.18, Cl3 2.18"}, "bader_charges_e": {"Pd1": 0.68, "Cl3": -0.34}, "moments_muB": {"molecule": 2.0, "Pd1": 1.11, "Cl2": 0.44, "Cl3": 0.44}}, {"state": "the surface without its Pd atom and 2 Cl, with its other metal atoms free to change sites", "formula": "Pd₂₃Cl₄₆", "other_starts_relaxed_by_dft_lie_higher_by_eV": [0.2], "bonded_neighbours_Å": {"Pd7": "Cl54 2.34, Cl42 2.34, Cl66 2.35, Cl57 2.35", "Cl66": "Pd21 2.31, Pd7 2.35", "Cl57": "Pd16 2.31, Pd7 2.35", "Pd21": "Cl66 2.31, Cl40 2.32, Cl62 2.32, Cl65 2.35", "Pd16": "Cl57 2.31, Cl41 2.32, Cl59 2.32, Cl60 2.35"}, "gap_eV": {"r²SCAN+rVV10": 1.15, "HSE06-D3(BJ)": 2.52}, "dipole_e_Å": -0.06}]}, "run_times": ["r²SCAN+rVV10 relaxation in our DFT code, with the learned potential PET-MAD choosing the steps, 13 runs (69 to 78 atoms): 73 to 501 s each on 16 vCPUs (AMD EPYC, Intel Xeon, Intel Xeon 6975P-C).", "r²SCAN+rVV10 single point in our DFT code, with a search for lower electronic states, 13 runs (69 to 78 atoms): 281 to 1,914 s each on 16 vCPUs (AMD EPYC, AMD EPYC 9755, Intel Xeon).", "search for low forms with the learned potential PET-MAD and D3(BJ), 5 runs (69 to 78 atoms): 745 to 2,567 s each on 16 vCPUs (AMD EPYC, Intel Xeon).", "search for low forms with the learned potential PET-MAD and D3(BJ) (72 atoms): 935 s on 32 vCPUs (AMD EPYC).", "rev-vdW-DF2 single point in our DFT code, with a search for lower electronic states, 4 runs (69 to 78 atoms): 170 to 499 s each on 16 vCPUs (AMD EPYC, AMD EPYC 9755).", "RPBE single point in our DFT code, with a search for lower electronic states, 4 runs (69 to 78 atoms): 154 to 463 s each on 16 vCPUs (AMD EPYC, AMD EPYC 9755).", "HSE06-D3(BJ) single point in our DFT code, with a search for lower electronic states, 2 runs (69 to 72 atoms): 30 to 31 s each on one H200.", "HSE06-D3(BJ) single point in our DFT code, with a search for lower electronic states, 2 runs (69 to 78 atoms): 37 to 82 s each on one H100.", "search for a molecule's low forms with the learned potential OrbMol-v2, 3 runs (3 to 9 atoms): 14 to 28 s each on 8 vCPUs (AMD EPYC, Intel Xeon).", "r²SCAN+rVV10 relaxation of a molecule in our DFT code, with the learned potential OrbMol-v2 choosing the steps, 6 runs (3 to 9 atoms): 16 to 390 s each on 16 vCPUs (AMD EPYC, Intel Xeon).", "r²SCAN+rVV10 single point of a molecule in our DFT code, with a search for lower electronic states, 5 runs (3 to 9 atoms): 27 to 174 s each on 8 vCPUs (AMD EPYC, AMD EPYC 9755).", "rev-vdW-DF2 single point of a molecule in our DFT code, with a search for lower electronic states, 3 runs (3 to 9 atoms): 41 to 48 s each on 8 vCPUs (AMD EPYC, Intel Xeon).", "RPBE single point of a molecule in our DFT code, with a search for lower electronic states, 3 runs (3 to 9 atoms): 23 to 41 s each on 8 vCPUs (AMD EPYC, Intel Xeon).", "HSE06-D3(BJ) single point of a molecule in our DFT code, with a search for lower electronic states (6 atoms): 21 s on 8 vCPUs (AMD EPYC).", "ωB97M-V single point of a molecule in our DFT code, with a search for lower electronic states (6 atoms): 74 s on 8 vCPUs (AMD EPYC).", "r²SCAN+rVV10 single point of a molecule in our DFT code, with a search for lower electronic states (9 atoms): 53 s on 16 vCPUs (AMD EPYC).", "HSE06-D3(BJ) single point of a molecule in our DFT code, with a search for lower electronic states (9 atoms): 11 s on one H100.", "ωB97M-V single point of a molecule in our DFT code, with a search for lower electronic states (9 atoms): 18 s on one H100.", "HSE06-D3(BJ) single point of a molecule in our DFT code, with a search for lower electronic states (3 atoms): 18 s on one H200.", "ωB97M-V single point of a molecule in our DFT code, with a search for lower electronic states (3 atoms): 37 s on one H200.", "r²SCAN+rVV10 single point of the bulk crystal in our DFT code, with a search for lower electronic states (6 atoms): 10 s on 16 vCPUs (AMD EPYC).", "rev-vdW-DF2 single point of the bulk crystal in our DFT code, with a search for lower electronic states (6 atoms): 7 s on 16 vCPUs (AMD EPYC).", "RPBE single point of the bulk crystal in our DFT code, with a search for lower electronic states (6 atoms): 5 s on 16 vCPUs (AMD EPYC).", "HSE06-D3(BJ) single point of the bulk crystal in our DFT code, with a search for lower electronic states (6 atoms): 12 s on one H200."]}